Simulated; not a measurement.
{"formula": "Pd8SnGe2", "space_group": "C2/m", "property": "relaxed structure and formation energy", "method": {"name": "r²SCAN", "program": "dft", "known_error": "On alloys and other crystals with few anions or none in our tests, it missed measured formation enthalpies by 0.05 eV per atom and volumes by 1.5% on average. Its competing phases and elements may have used any of our builds. Put on one zero, their energies agreed within 0.13 meV per atom in nine of ten, but about one magnetic run in fifty ended in another state."}, "notes": ["A learned potential took the relaxation's first steps, and DFT finished it. No distortion of lower symmetry was looked for, except any that an order of spins or orbitals brings, so the crystal may be unstable against one.", "The values with spin–orbit coupling rest on a further run, with no atom moved. All the others leave it out.", "The hull is built from a list of measured and predicted phases of these elements, in the same method. Most of those were relaxed by a learned potential and then loosely by DFT, which in a few left the potential's cell as it was.", "In our tests the cohesive energies of 22 transition metals missed by 0.4 eV per atom on average, and a compound carries its elements' errors in proportion.", "The states at the Fermi level are averaged over about 0.1 eV.", "A label such as Pd1 counts that element's sites, in the structure's order.", "The formation energy is relative to fcc Pd (ferromagnetic in r²SCAN, unlike the real metal; the moments lower that metal by about 10 meV per Pd atom), grey Sn and diamond Ge.", "Our list of phases has no other structure of this formula, so none was compared.", "r²SCAN puts grey tin, the reference for Sn, about 0.1 eV per atom too far below white tin, the metal (against the real difference in Mehl et al., arXiv:2010.07168). So a metal's formation energy can be about 0.1 eV too high for each Sn atom, as our fit to measured intermetallics also finds, with a wide scatter. That changes its energy above the hull only where elemental Sn is a competing phase."], "structure": {"cell": {"a": 14.549, "b": 4.029, "c": 6.294, "beta": 111.43}, "sites": [["Pd", "4i", 0.0958, 0, 0.4715], ["Pd", "4i", 0.1758, 0, 0.9478], ["Pd", "4i", 0.3141, 0, 0.7158], ["Pd", "4i", 0.4672, 0, 0.2466], ["Sn", "2a", 0, 0, 0], ["Ge", "4i", 0.3106, 0, 0.319]], "relaxed_in": "r²SCAN", "before_relaxation": {"source": "a calculated one from the Alexandria database", "space_group": "C2/m", "cell": {"a": 14.561, "b": 4.085, "c": 6.375, "beta": 111.96}, "sites": [["Pd", "4i", 0.097, 0, 0.4703], ["Pd", "4i", 0.1763, 0, 0.9454], ["Pd", "4i", 0.3183, 0, 0.7247], ["Pd", "4i", 0.4667, 0, 0.248], ["Sn", "2a", 0, 0, 0], ["Ge", "4i", 0.3094, 0, 0.3225]]}}, "values": {"formation_energy_eV_per_atom": -0.458, "energy_above_hull_meV_per_atom": 34, "cohesive_energy_eV_per_atom": 4.44, "band_gap_eV": 0.0, "states_at_fermi_level_per_eV_per_atom": 0.37, "unenhanced_sommerfeld_coefficient_mJ_per_K2_per_mol_of_atoms": 0.88, "density_g_per_cm3": 10.78, "volume_Å3_per_atom": 15.61, "magnetic_order": "none", "formation_energy_with_spin_orbit_eV_per_atom": -0.453, "band_gap_with_spin_orbit_eV": 0.0, "states_at_fermi_level_with_spin_orbit_per_eV_per_atom": 0.38, "dimensions_of_bonding": 3, "is_polar": false, "nearest_neighbours_Å": {"Pd–Ge": 2.44, "Pd–Sn": 2.69}, "neighbours": {"Pd1": "2 Ge at 2.52 Å, 9 Pd at 2.76 to 3.04 Å and 1 Sn at 2.78 Å", "Pd2": "3 Ge (1 at 2.44 and 2 at 2.68 Å), 1 Sn at 2.70 Å and 8 Pd at 2.79 to 2.89 Å [distorted cuboctahedron]", "Pd3": "3 Ge (1 at 2.48 and 2 at 2.67 Å), 10 Pd at 2.88 to 3.35 Å and 2 Sn at 3.32 Å", "Pd4": "1 Ge at 2.48 Å, 2 Sn at 2.69 Å and 8 Pd at 2.76 to 3.10 Å", "Sn": "12 Pd (8 at 2.69 to 2.78 and 4 at 3.32 Å)", "Ge": "9 Pd at 2.44 to 2.68 Å"}, "shortest_distances_of_other_pairs_Å": {"Ge–Ge": 3.91}, "lowest_mixture_of_other_formulas": [{"formula": "Pd5SnGe", "space_group": "P4/mmm", "share_of_atoms": 0.636, "formation_energy_eV_per_atom": -0.523, "structure_is_by_analogy": true}, {"formula": "Pd3Ge", "space_group": "Pnma", "share_of_atoms": 0.364, "formation_energy_eV_per_atom": -0.439, "structure_is_by_analogy": true}], "energy_above_that_mixture_meV_per_atom": 34}, "notes_on_the_results": {"notes": ["No lower state came from starting with parallel spins."]}, "run_times": {"relaxation_and_ground_state": ["The learned potential PET-MAD, first guess at the structure, which DFT may not use (11 atoms): 11 s on 4 vCPUs (AMD EPYC).", "r²SCAN single point, 2 runs (11 atoms): 15 s (200 k-points, light settings) and 16 s (60 k-points, spin-polarised) on 4 vCPUs (AMD EPYC).", "r²SCAN single point, 3 runs (11 atoms): from 10 s (200 k-points, spin-polarised, light settings) to 13 s (512 k-points) on 16 vCPUs (AMD EPYC), summing to 34 s.", "r²SCAN relaxation, 2 runs (11 atoms): 14 s (243 k-points, 5 steps) and 24 s (512 k-points, 4 steps) on 16 vCPUs (AMD EPYC).", "r²SCAN single point with band energies (11 atoms, 300 k-points, bands at 372 k-points): 25 s on 16 vCPUs (AMD EPYC).", "r²SCAN single point with density of states (11 atoms, 135 k-points, 1,080-point k-mesh for the density of states): 12 s on 16 vCPUs (AMD EPYC).", "r²SCAN+SOC single point with density of states (11 atoms, 135 k-points, 1,080-point k-mesh for the density of states): 54 s on 16 vCPUs (AMD EPYC).", "Together these used 46 vCPU-minutes."]}}